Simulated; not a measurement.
{"formula": "Au2SbF8", "space_group": "C2/m", "property": "plasma frequency and Fermi velocity", "method": {"name": "r²SCAN+rVV10", "program": "The DFT code and BoltzTraP2 26.3.1", "known_error": "In our tests on 28 metals, its plasma frequencies missed the measured ones by 13% in the median and were mostly too high, most of all in the magnets Fe and FeSn, at 1.7 and 2.6 times the measured."}, "notes": ["BoltzTraP2 interpolated the bands from 1036 irreducible k-points. The sums over the Fermi surface are at 300 K, without spin–orbit coupling. The plasma frequency is Drude's, unscreened. All electrons are taken to have one mean free path λ, which isn't calculated. Correlations that make electrons heavier are left out."], "caution": "Some of these results are doubtful; see the notes after them.", "values": {"plasma_frequency_eV": 2.56, "rms_fermi_velocity_1e5_m_per_s": 7.55, "resistivity_times_mean_free_path_1e-16_ohm_m2": 56.5, "lowest_plasma_frequency_eV": 0.06, "highest_plasma_frequency_eV": 4.43, "resistivity_times_mean_free_path_along_best_axis_1e-16_ohm_m2": 18.9, "resistivity_times_mean_free_path_along_worst_axis_1e-16_ohm_m2": null}, "structure": {"cell": {"a": 9.064, "b": 5.347, "c": 6.452, "beta": 86.59}, "sites": [["Au", "4i", 0.2606, 0, 0.4704], ["Sb", "2a", 0, 0, 0], ["F", "4i", 0.0928, 0, 0.2677], ["F", "4i", 0.4046, 0, 0.675], ["F", "8j", 0.129, 0.2449, 0.8903]], "relaxed_in": "r²SCAN+rVV10", "starting_structure": "a calculated one from the Alexandria database"}, "ground_state": {"method": "r²SCAN+rVV10", "program": "dft", "energy_above_hull_meV_per_atom": 72, "magnetic_order": "none"}, "notes_on_the_results": {"notes": ["The plasma frequency is 4.43 eV along b, 0.18 along a and 0.06 normal to the ab plane, with a root mean square of 2.56. On their own k-mesh, these sums have 0.062 states per eV and atom at the Fermi level.", "The resistivity times λ is 18.9 × 10⁻¹⁶ Ω m² along b, 11000 along a and over 100000 normal to the ab plane, with a harmonic mean of 56.5. A product of over 999 isn't given as a value, since it is only rough, and the k-mesh's noise can make it far too low.", "A plasma frequency under 0.2 eV may be mostly the k-mesh's noise.", "Its free electrons move almost only along one direction. Such a metal often opens a gap by a Peierls distortion, which needs a larger cell or less symmetry than the relaxation allows.", "The remaining notes are on the crystal's structure and ground state.", "The crystal's relaxation moved far from the starting structure.", "The ground state's Fermi level lies about 0.9 eV below a gap of about 1.0 eV, with 1 hole between them for every 11 atoms.", "In our runs, under 1% of the halogen-rich crystals that began from a measured structure were metals without moments. So the real crystal may distort, split its valences or take moments, and have a gap, though HSE06 seldom opened one in such a metal's own structure."]}, "run_times": {"this_property": ["r²SCAN+rVV10 single point with band energies, 5 runs (11 atoms, 288 k-points): from 12 s (bands at 134 k-points) to 21 s (bands at 1,036 k-points) on 16 vCPUs (AMD EPYC), summing to 79 s.", "BoltzTraP2, band interpolation and Boltzmann transport, 3 runs (11 atoms, 1 band): from 3 s (134 irreducible k-points) to 7 s (1,036 irreducible k-points) on 4 vCPUs (Intel Xeon), summing to 14 s.", "Together these used 22 vCPU-minutes."]}}